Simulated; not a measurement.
{"formula": "Tl4HgCl6", "space_group": "P4/mnc", "property": "orbital make-up of the electronic states", "method": {"name": "r²SCAN+rVV10, with Löwdin's projections of the states", "program": "our DFT code", "known_error": "In our tests on 61 crystals, our DFT code and VASP agreed within 0.05 eV on a centre and 1 point on a share nine times in ten, but another choice of orbitals often changes a share by 10 to 60% of itself, and typically moves a centre by 0.1 eV, or by 0.3 for an early metal's d and 0.7 for a metal's p."}, "notes": ["Our DFT code projects the states on free atoms' orbitals, made orthogonal by Löwdin's method, and our own script averages over energy, so counts and shares are approximate.", "A shell's centre is the mean energy of the middle 80% of its filled states, over all its element's atoms, and its marks are the means around their 10% and 90% points. Its count includes its share of the bonds, so a formally empty shell has one too.", "Energies are from the valence-band top, and states are counted down to −17 eV. A shell may have gaps between its marks, so its centre is a mean and needn't be a level. Weight in a distant band can pull a mark far out, and the centre too.", "The shares of the highest filled and the lowest empty state are means over any states that are degenerate with them. Those within 0.3 eV can differ, since a flatter band nearby can outweigh that state.", "These states are calculated without spin–orbit coupling, which would split Hg 5d and Tl 6p.", "The remaining notes are on the crystal's structure and ground state.", "Without spin–orbit coupling, the gap in r²SCAN+rVV10 of a halide of Tl or Pb is typically about 10% too narrow."], "caution": "Some of these results are doubtful; see the notes after them.", "structure": {"cell": {"a": 8.501, "c": 8.461}, "sites": [["Tl", "8g", 0.1471, 0.6471, 0.25], ["Hg", "2a", 0, 0, 0], ["Cl", "4e", 0, 0, 0.286], ["Cl", "8h", 0.1423, 0.3146, 0]], "relaxed_in": "r²SCAN+rVV10", "starting_structure": "a calculated one from the Alexandria database"}, "values": {"filled_shells": {"Tl 6s": {"electrons_per_atom": 1.9, "centre_eV": -3.18, "lower_mark_eV": -4.9, "upper_mark_eV": -0.4}, "Tl 6p": {"electrons_per_atom": 0.8, "centre_eV": null, "lower_mark_eV": null, "upper_mark_eV": -1.4}, "Hg 5d": {"electrons_per_atom": 9.9, "centre_eV": -6.02, "lower_mark_eV": -6.6, "upper_mark_eV": -4.3}, "Cl 3p": {"electrons_per_atom": 5.5, "centre_eV": -2.03, "lower_mark_eV": -4.3, "upper_mark_eV": -0.7}}, "shares_within_0.3_eV_of_the_valence_band_top_percent": {"Cl 3p": 63, "Tl 6s": 33, "Tl 6p": 2, "the rest": 1}, "shares_within_0.3_eV_of_the_conduction_band_bottom_percent": {"Cl 3p": 35, "Tl 6p": 7, "Hg 5d": 2, "the rest": 56}, "shares_of_the_highest_filled_state_percent": {"Cl 3p": 65, "Tl 6s": 32, "Tl 6p": 3}, "shares_of_the_lowest_empty_state_percent": {"Cl 3p": 34, "Hg 5d": 2, "Tl 6s": 1, "the rest": 64}}, "ground_state": {"method": "r²SCAN+rVV10", "program": "our DFT code", "energy_above_hull_meV_per_atom": 0, "magnetic_order": "none"}, "notes_on_the_results": {"notes": ["Part of Tl 6p lies far down, among the s bands, which pull its lower mark down to −14.4 eV, and can pull its centre too, which comes out at −4.92 eV, so neither is given as a value.", "The rest of the states lies in shells that aren't named, such as most elements' outer s, or in no orbital, as between the atoms. At the conduction-band bottom it is so large that the named shells are a poor description. Most metals' empty p shells aren't projected on, so their neighbours' counts and shares take in part of that weight."]}, "run_times": {"this_property": ["Our DFT code, r²SCAN+rVV10 single point with density of states (22 atoms, 3×3×3 k-mesh, 7×7×7 k-mesh for the density of states): 44 s on 16 vCPUs (Intel Xeon)."]}}